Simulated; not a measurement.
{"material": "amorphous SiO₂/largely crystalline HfO₂ with an oxide layer of 50% Cs and 50% Nb", "family": "dipole layers between amorphous silica and largely crystalline hafnia", "design": {"dopant": "Cs", "codopant": "Nb", "share": 50}, "added_cations_1e14_per_cm2": {"Cs": 3.63, "Nb": 3.63}, "method": "Learned potentials made this structure. NEP89 quenched the two films, and PET-MAD relaxed them, and then, with every mass set to 25 u, melted the middle of the stack at 5000 K, held it at 3200 K for 4.5 ps, cooled it to 1400 K in 9 ps and then to 100 K, and relaxed it. r²SCAN at 500 eV (PAW, Γ point, dipole correction) then relaxed it for up to 12 steps, towards 0.12 eV/Å. Atoms tagged 0 stayed where the potentials put them, and those tagged 2 moved as one body. The undoped stacks' and crystalline oxides' values were calculated beforehand in the DFT code, with the same PAW files. A threshold shift is the vacuum step of a blank, which is the same stack with a layer of HfO₂, less this stack's.", "check_against_measurements": "This method missed its check: for six elements, differences between mean shifts were 0.32 V off, where 0.25 was allowed and predicting no change gives 0.44. That supports a large change's direction, and not its size. The other quantities are unchecked. No measured shift was compared for Cs. No measured shift was compared for Nb.", "limits": "There is no silicon channel, gate metal or fixed charge, and the layer was put at the interface by hand. The potentials have no explicit long-range electrostatics. PET-MAD's energies favour large dipoles more than r²SCAN's do, so it probably exaggerates differences between layers. The slab's free faces can set its gap. The melt's height is fixed by an assumed volume for each oxide, which the added thickness mostly repeats.", "note": "This is one small glass. Its step scatters from glass to glass by 0.6 to 1.2 V, depending on the layer, so only the mean of many is a prediction. A state's shares are as the DFT code divides it among the atoms, and another division would give other shares.", "zero_of_the_shifts": "The blank only adds HfO₂ to HfO₂, which should shift nothing, yet its vacuum step lies 0.26 ± 0.05 V from that of the stack with no layer, for an unknown cause. So the zero of these shifts is unsure by about that much, and those from the blank were mostly more negative than the measured ones.", "threshold_shift_of_all_cells_V": {"mean": -1.12, "standard_error": 0.103, "cells": 126, "mean_from_the_stack_with_no_layer": -0.86}, "left_out_of_the_mean_because": "the gap was under 0.2 eV", "r2SCAN": {"vacuum_step_hafnia_less_silica_eV": -3.495, "slab_gap_eV": 0.039, "highest_filled_state_shares": {"Si": 0.05, "O": 0.93, "Hf": 0.0, "Nb": 0.02, "Cs": 0.0}, "lowest_empty_state_shares": {"Si": 0.0, "O": 0.4, "Hf": 0.4, "Nb": 0.19, "Cs": 0.0}, "threshold_shift_V": 1.094, "largest_force_left_eV_per_angstrom": 1.793, "dopants": {"Cs": {"effective_coordination_number": 7.15, "oxygen_bond_angstrom": 3.138, "share_of_its_oxygens_on_Si": 0.42, "share_of_its_oxygens_on_Hf": 0.46}, "Nb": {"effective_coordination_number": 4.48, "oxygen_bond_angstrom": 1.897, "share_of_its_oxygens_on_Si": 0.24, "share_of_its_oxygens_on_Hf": 0.53}}, "Si_O_Si_bridges": 45, "oxygens_on_one_Si": 6, "O_O_bonds": 0}, "structure_from_the_learned_potentials": {"cell_angstrom": [10.5, 10.5, 30.0], "elements": "Si O O O O O Si Si Si O O Si O O O O Si O Si O O Si Si O O O Si O O Si O O Si Si O Si O Si O O Si Si Si O O O O O Si O O O O O O O O O Si O O O Si O Si O Si O O O Si O Hf Hf Hf O O O O O O O O O O O O Hf Hf Hf O O Hf Hf Hf O Hf Hf O Hf Hf O O O O O Hf O O O Hf Hf O Hf O O O Hf O Hf O O O O O O O O Hf O O O O O O Hf Hf Hf O Hf O O O O O Nb Cs Nb Cs Nb O O Cs O O Nb O O O O O O Cs O", "tags": "11100010111010010101100000010100011110001100100101010010101101101001010122221122211221111112112221212121112211112111221221111222221221212221112211111111111111111111", "positions_angstrom": [[9.606, 5.805, 11.186], [9.147, 5.122, 9.826], [4.315, 10.18, 10.076], [1.648, 9.165, 5.652], [3.771, 7.743, 5.274], [7.476, 1.032, 5.915], [1.038, 2.141, 13.213], [8.667, 5.42, 8.328], [6.884, 5.197, 11.567], [1.776, 0.696, 13.202], [6.756, 3.964, 10.51], [5.131, 8.196, 6.061], [10.47, 9.319, 12.63], [7.151, 5.95, 8.208], [3.136, 3.356, 7.218], [9.29, 10.03, 10.339], [9.757, 3.975, 6.306], [8.396, 5.334, 12.222], [4.71, 3.02, 7.19], [4.683, 2.846, 11.516], [1.872, 4.215, 9.515], [0.182, 9.459, 6.268], [2.316, 7.725, 5.97], [6.136, 0.165, 7.937], [9.752, 8.157, 5.931], [8.655, 4.036, 7.494], [6.038, 0.501, 6.378], [2.606, 9.063, 12.022], [9.465, 2.635, 5.501], [1.751, 4.296, 11.136], [4.958, 1.707, 6.252], [1.26, 6.576, 5.551], [10.224, 6.617, 6.116], [3.838, 8.902, 10.988], [1.573, 8.853, 14.55], [5.707, 2.74, 10.23], [5.706, 4.982, 12.67], [5.891, 5.716, 7.22], [1.317, 1.88, 8.519], [0.708, 3.971, 7.023], [5.847, 10.441, 9.482], [4.324, 4.069, 12.576], [0.189, 0.71, 8.678], [9.818, 6.382, 7.687], [7.862, 8.747, 12.156], [0.458, 9.828, 7.844], [9.933, 0.17, 5.552], [6.379, 1.256, 10.314], [9.016, 1.282, 6.269], [1.415, 2.86, 11.81], [6.062, 6.858, 6.045], [10.499, 0.387, 10.295], [9.345, 1.273, 7.889], [4.539, 5.926, 8.111], [3.591, 7.663, 9.965], [2.402, 7.455, 7.581], [9.713, 7.403, 11.01], [9.585, 5.311, 5.378], [1.498, 9.609, 13.132], [3.117, 4.877, 11.823], [4.741, 8.423, 7.632], [5.165, 8.565, 11.942], [9.391, 8.891, 11.542], [5.104, 2.772, 8.734], [6.606, 8.229, 11.232], [5.697, 9.625, 5.555], [1.774, 3.389, 8.088], [0.556, 5.291, 11.643], [5.662, 4.224, 6.62], [3.962, 3.681, 14.087], [3.788, 7.325, 8.388], [6.688, 9.112, 9.893], [4.52, 4.486, 24.286], [8.02, 9.739, 24.304], [6.27, 1.822, 23.189], [8.02, 0.707, 22.912], [4.104, 4.212, 19.208], [6.014, 9.505, 20.412], [6.272, 8.445, 24.673], [4.521, 3.234, 22.701], [8.024, 8.488, 22.719], [5.427, 9.129, 17.534], [2.859, 1.79, 21.005], [6.268, 5.634, 24.719], [6.267, 0.388, 24.725], [6.887, 6.257, 18.479], [6.569, 1.379, 21.063], [5.995, 7.903, 19.039], [4.385, 0.157, 20.797], [8.024, 2.787, 20.556], [6.712, 4.365, 20.511], [4.52, 0.706, 22.904], [2.669, 6.004, 18.065], [0.851, 5.511, 20.792], [4.52, 9.741, 24.301], [1.02, 0.708, 22.905], [1.02, 4.488, 24.291], [10.174, 3.81, 18.336], [4.522, 8.486, 22.718], [2.859, 2.669, 19.156], [8.019, 4.486, 24.29], [1.298, 6.93, 19.388], [2.77, 0.391, 24.722], [8.516, 2.735, 18.676], [3.21, 2.484, 17.052], [4.375, 1.123, 18.983], [2.772, 7.076, 23.198], [9.767, 3.194, 24.664], [9.527, 5.765, 18.532], [0.943, 1.908, 18.991], [4.721, 5.411, 20.671], [0.949, 0.301, 20.257], [9.773, 8.447, 24.675], [8.043, 5.887, 20.088], [9.465, 1.324, 21.061], [8.052, 1.232, 15.566], [8.021, 5.962, 22.906], [9.769, 1.825, 23.193], [6.241, 6.842, 21.021], [9.772, 7.078, 23.199], [2.772, 5.635, 24.719], [5.299, 1.035, 15.87], [8.055, 8.284, 19.57], [9.756, 6.827, 21.045], [2.812, 5.792, 21.262], [2.771, 3.195, 24.657], [1.016, 3.234, 22.707], [9.771, 0.39, 24.726], [2.77, 1.824, 23.188], [8.02, 3.235, 22.704], [2.696, 9.781, 20.584], [9.77, 5.635, 24.719], [1.022, 5.959, 22.905], [2.208, 7.548, 16.92], [1.021, 8.485, 22.717], [8.009, 9.928, 21.018], [1.02, 9.741, 24.3], [6.271, 7.077, 23.198], [6.269, 3.193, 24.658], [10.123, 8.016, 19.029], [9.939, 1.928, 13.485], [6.653, 6.659, 10.903], [4.522, 5.96, 22.9], [2.77, 8.447, 24.671], [1.448, 2.989, 14.545], [4.488, 0.247, 17.201], [4.414, 7.615, 14.856], [9.698, 1.777, 15.443], [6.496, 0.888, 13.306], [1.147, 9.159, 16.556], [0.899, 9.635, 18.535], [2.864, 10.17, 16.615], [6.441, 3.73, 16.894], [4.252, 6.817, 19.182], [9.933, 9.477, 20.553], [2.807, 3.78, 15.8], [1.55, 4.36, 19.264], [10.05, 8.223, 16.988], [9.565, 4.25, 20.54], [1.44, 4.648, 16.806], [9.678, 3.393, 16.404], [0.273, 0.376, 16.043], [9.849, 6.054, 15.068], [3.842, 5.232, 16.423]]}, "structure_after_r2SCAN": {"cell_angstrom": [10.5, 10.5, 30.0], "elements": "Si O O O O O Si Si Si O O Si O O O O Si O Si O O Si Si O O O Si O O Si O O Si Si O Si O Si O O Si Si Si O O O O O Si O O O O O O O O O Si O O O Si O Si O Si O O O Si O Hf Hf Hf O O O O O O O O O O O O Hf Hf Hf O O Hf Hf Hf O Hf Hf O Hf Hf O O O O O Hf O O O Hf Hf O Hf O O O Hf O Hf O O O O O O O O Hf O O O O O O Hf Hf Hf O Hf O O O O O Nb Cs Nb Cs Nb O O Cs O O Nb O O O O O O Cs O", "tags": "11100010111010010101100000010100011110001100100101010010101101101001010122221122211221111112112221212121112211112111221221111222221221212221112211111111111111111111", "positions_angstrom": [[9.661, 5.499, 11.322], [9.136, 5.169, 9.843], [4.273, 10.119, 10.064], [1.648, 9.165, 5.652], [3.771, 7.743, 5.274], [7.476, 1.032, 5.915], [1.289, 1.947, 13.102], [8.667, 5.42, 8.328], [6.94, 5.064, 11.513], [1.89, 0.469, 13.231], [6.814, 3.825, 10.468], [5.131, 8.196, 6.061], [10.365, 9.337, 12.562], [7.151, 5.95, 8.208], [3.136, 3.356, 7.218], [9.138, 8.953, 9.956], [9.757, 3.975, 6.306], [8.4, 4.989, 12.272], [4.71, 3.02, 7.19], [4.731, 2.74, 11.454], [1.961, 4.212, 9.511], [0.182, 9.459, 6.268], [2.316, 7.725, 5.97], [6.136, 0.165, 7.937], [9.752, 8.157, 5.931], [8.655, 4.036, 7.494], [6.038, 0.501, 6.378], [2.569, 8.888, 11.921], [9.465, 2.635, 5.501], [1.876, 4.086, 11.114], [4.958, 1.707, 6.252], [1.26, 6.576, 5.551], [10.224, 6.617, 6.116], [3.864, 8.811, 10.957], [1.598, 8.645, 14.363], [5.754, 2.624, 10.178], [5.752, 4.892, 12.619], [5.891, 5.716, 7.22], [1.317, 1.88, 8.519], [0.708, 3.971, 7.023], [5.803, 10.324, 9.447], [4.419, 3.958, 12.479], [0.189, 0.71, 8.678], [9.818, 6.382, 7.687], [7.846, 8.486, 12.256], [0.458, 9.828, 7.844], [9.933, 0.17, 5.552], [6.374, 1.135, 10.271], [9.016, 1.282, 6.269], [1.864, 2.588, 11.754], [6.062, 6.858, 6.045], [10.61, 0.611, 10.28], [9.345, 1.273, 7.889], [4.539, 5.926, 8.111], [3.597, 7.57, 9.959], [2.402, 7.455, 7.581], [10.005, 7.018, 11.693], [9.585, 5.311, 5.378], [1.426, 9.463, 12.919], [3.171, 4.803, 11.855], [4.741, 8.423, 7.632], [5.177, 8.423, 11.906], [9.406, 8.548, 11.439], [5.104, 2.772, 8.734], [6.659, 8.113, 11.192], [5.697, 9.625, 5.555], [1.774, 3.389, 8.088], [0.516, 4.732, 11.731], [5.662, 4.224, 6.62], [4.174, 3.458, 13.998], [3.788, 7.325, 8.388], [6.53, 8.959, 9.845], [5.04, 4.279, 24.085], [8.54, 9.531, 24.103], [6.789, 1.614, 22.988], [8.54, 0.499, 22.711], [4.708, 3.924, 19.133], [6.503, 9.312, 20.26], [6.791, 8.237, 24.473], [5.041, 3.026, 22.5], [8.543, 8.281, 22.518], [5.864, 9.028, 17.379], [3.379, 1.605, 20.818], [6.787, 5.426, 24.518], [6.786, 0.18, 24.524], [7.454, 6.14, 18.291], [7.09, 1.2, 20.865], [6.509, 7.781, 18.819], [4.89, 0.001, 20.552], [8.539, 2.624, 20.335], [7.241, 4.208, 20.326], [5.04, 0.498, 22.703], [3.109, 5.932, 17.768], [1.376, 5.404, 20.556], [5.039, 9.533, 24.1], [1.539, 0.5, 22.704], [1.539, 4.28, 24.091], [10.717, 3.676, 18.154], [5.042, 8.278, 22.517], [3.381, 2.49, 18.973], [8.538, 4.279, 24.089], [1.813, 6.824, 19.201], [3.29, 0.183, 24.521], [9.037, 2.561, 18.474], [3.678, 2.232, 16.874], [4.845, 0.915, 18.749], [3.291, 6.869, 22.998], [10.286, 2.987, 24.464], [10.098, 5.631, 18.429], [1.435, 1.78, 18.831], [5.226, 5.281, 20.432], [1.458, 0.114, 20.031], [10.293, 8.239, 24.474], [8.557, 5.719, 19.913], [9.965, 1.157, 20.866], [8.463, 1.137, 15.584], [8.54, 5.754, 22.705], [10.289, 1.617, 22.992], [6.774, 6.686, 20.818], [10.291, 6.87, 22.999], [3.291, 5.428, 24.518], [5.748, 0.802, 15.549], [8.564, 8.25, 19.322], [10.237, 6.675, 20.873], [3.337, 5.728, 21.054], [3.291, 2.987, 24.456], [1.535, 3.027, 22.507], [10.291, 0.182, 24.525], [3.29, 1.616, 22.987], [8.539, 3.027, 22.503], [3.213, 9.6, 20.414], [10.289, 5.427, 24.519], [1.541, 5.752, 22.704], [2.622, 7.388, 16.65], [1.54, 8.278, 22.517], [8.516, 9.764, 20.805], [1.54, 9.534, 24.099], [6.79, 6.87, 22.997], [6.788, 2.985, 24.458], [10.631, 7.895, 18.836], [10.177, 1.907, 13.419], [6.736, 6.524, 10.868], [5.041, 5.752, 22.7], [3.29, 8.24, 24.471], [1.725, 2.749, 14.496], [4.885, 0.106, 16.882], [4.913, 7.484, 14.599], [10.09, 1.698, 15.362], [7.557, 0.862, 12.828], [1.518, 9.075, 16.263], [1.394, 9.496, 18.368], [3.31, 9.921, 16.24], [6.907, 3.576, 16.599], [4.783, 6.618, 18.912], [10.463, 9.303, 20.438], [3.135, 3.555, 15.659], [2.104, 4.193, 19.159], [10.485, 8.091, 16.836], [10.067, 4.079, 20.358], [1.815, 4.448, 16.761], [10.076, 3.337, 16.268], [0.674, 0.275, 15.993], [10.188, 6.048, 14.739], [4.222, 5.008, 16.263]]}, "run_times": ["melt and quench of 2 cells with the learned potential PET-MAD, 64 runs (164 atoms): 2,175 to 7,073 s each on 4 vCPUs (AMD EPYC, Intel Xeon).", "r²SCAN relaxation, 127 runs (164 atoms): 113 to 1,420 s each on 16 vCPUs (AMD EPYC, Intel Xeon).", "HSE06 single point, 4 runs (164 atoms): 481 to 994 s each on 16 vCPUs (AMD EPYC, Intel Xeon)."]}